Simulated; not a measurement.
{"subject": "4H-SiC with Be on 6.25% of the Si sites (3.0×10²¹ cm⁻³)", "series": ["Dopants on 6.25% of the Si sites of 4H-SiC (3.0×10²¹ cm⁻³)", "Be on Si in 4H-SiC"], "host": {"name": "4H-SiC", "space_group": "P6_3mc", "conventional_vectors_ang": {"a": [1.539, -2.665, 0.0], "b": [-3.078, 0.0, 0.0], "c": [0.0, 0.0, -10.077]}, "about": "Its lattice was relaxed beforehand in our DFT code, with r²SCAN.", "conduction_edge_at": "M", "valence_edge_at": "Γ"}, "cell": {"about": "One neutral dopant in a periodic cell with the undoped lattice, so the dopants form an ordered array, all of them substitutional, with no pairs, clusters or compensating defects. It doesn't show whether so much can be dissolved, or how much of it would be active in a real sample. In particular, one neutral dopant can't form a negative DX centre by taking another's electron.", "formula": "Si15C16Be", "nearest_dopants_apart_ang": 6.2, "vectors_ang": [[6.156, 0.0, 0.0], [-3.078, 5.331, 0.0], [0.0, 0.0, 10.077]]}, "structure": {"method": "r²SCAN in VASP 6.6.1 (our patched build), on a k-mesh of 4×4×4, shifted off Γ, with our own optimiser. PBEsol first relaxed 12 starts with no symmetry in a cell of 72 atoms: the dopant on each of the 2 distinct sites, and on the best one or two, with its neighbours moved out or in, with a bond broken in either of two ways, and shaken. r²SCAN then relaxed the lowest few there, each with the symmetry that it nearly had, and the best once more with no symmetry and a bond stretched. The lowest, and up to three others that might be lower at this concentration, were then relaxed in this cell. A form with less symmetry is taken only if it's lower by about 0.03 eV. In r²SCAN, a dopant whose valence differs from the replaced atom's began with a moment, and unless one is given lost it, or was lower without it. A hybrid's own relaxation, which wasn't run, might trap a carrier that this leaves free. On a k-mesh of 6×6×6, shifted off Γ, the best form's forces were large, so it was relaxed again there. The other forms' energies are from before that, on the first mesh.", "site": "Si 2b, beside 4 C (hexagonal)", "point_group": "3m", "keeps_the_site's_symmetry": true, "dopant's_move_ang": 0.12, "bonds_ang": ["C 1.773", "C 1.978", "C 1.978", "C 1.978"], "moment_bohr_magnetons": 0.46, "the_replaced_atom's_bonds_ang": ["C 1.886", "C 1.886", "C 1.886", "C 1.895"], "atoms_near_the_dopant_ang": ["Be 0.000 0.000 0.000", "C 0.000 0.000 1.774", "C 1.577 0.910 -0.774", "C -1.577 0.910 -0.774", "C 0.000 -1.821 -0.774", "Si 1.521 0.878 2.386", "Si -1.521 0.878 2.386", "Si 0.000 -1.757 2.386"], "other_forms": [{"energy_over_it_eV": 0.06, "site": "Si 2a, beside 4 C (quasi-cubic)", "point_group": "3m", "keeps_the_site's_symmetry": true, "dopant's_move_ang": 0.1, "bonds_ang": ["C 1.804", "C 1.956", "C 1.956", "C 1.956"]}], "notes": ["Another site or form lies close, and the other methods might prefer it."]}, "lattice_strain": {"method": "r²SCAN in VASP 6.6.1 (our patched build): the doped cell's stress, less the undoped cell's and corrected for the plane waves' cutoff and the forces left on its atoms, over the host's stiffness. This is the strain that would free the cell, to first order, averaged over the dopant's orientations. It includes the free carriers' own effect. The bands below are at the undoped lattice, and the gap's further change is the undoped host's under this strain, in r²SCAN.", "known_error": "Against measured lattices, for 17 dopants in Si, Ge, diamond, GaAs, GaSb and two oxides, the median error in the strain over the dopants' density was 0.25 Å³, or 9%, with every sign right, which passed our check. In those oxides, Nb's in SrTiO₃ was 1% too large, and Sn's in In₂O₃ 37% too small. It has no layered host.", "mean_linear_strain_percent": -0.083, "by_axis_percent": {"across c": -0.234, "along c": 0.219}, "linear_strain_over_the_dopants'_density_ang3": -0.28, "gap's_further_change_eV": -0.027}, "bands": {"method": "Each method is a self-consistent run in VASP 6.6.1 (our patched build) on the structure above, with a Gaussian smearing of 0.08 eV and no spin–orbit coupling. Our own script unfolds its orbitals by projecting them on the host's Bloch states. A doped cell's band edge is where most of the weight of the host's edge state has gone, so the dopant's own states may lie in the gap beyond it. Where the dopant splits degenerate states, an edge or valley is the mean of those that fold onto one k-point of the cell. Changes are from the same cell with no dopant, and an edge's own shift is against the mean potential at the cores of the host's atoms beyond the dopant's neighbours. A share on an atom is that of the weight within all the atoms' spheres. Carriers count as free where over half of their orbital (or 35%, if that gives a whole number of them) lies on the host's few states nearest the edge, or nearly all on its nearest dozen, and the edge itself holds some. Two filled orbitals that share one such state evenly count as one. The plane waves reach 430 eV, with the PAW files Be_GW, C_GW and Si_GW. Levels are from the doped cell's valence edge, and their ranges are over the k-points that were run. The dopant's own are the states with over a quarter of their weight on it, within the energies that were looked at. For these levels, an edge that isn't well defined is taken as the undoped cell's, aligned by the potential at the cores, or, in a cell with no free carriers or partly filled band, as its lowest empty level, if that is higher.", "known_error": "Which of a dopant's carriers are bound, and its own levels, weren't checked against measurements, and one dopant in a cell can't be a mixture of charge states. Mo on 6.25% of In₂O₃'s In sites has no free electrons here in HSE06, though measured Mo-doped films have 2 to 5×10²⁰ cm⁻³. In our tests on F in ZnO and Al in Si, a cutoff of 620 eV with finer grids moved the meta-GGAs' change of gap, Fermi level and mass by at most 1%. For Al in 54 atoms of Si, a finer k-mesh moved HSE06's by 3%, 1% and under 1%. The array's shape matters. For 147 dopants in two shapes of cell, scaled to one concentration, r²SCAN's change of gap differed by a median of 0.012 eV (28% of it), and for one in ten by over 0.04 eV, or more than its own size.", "HSE06, a screened hybrid": {"k_mesh": "3×3×3, through Γ", "spin": "It was started with a moment, and lost it.", "outcome": "The dopant mixes so strongly with the host's valence band that its holes are neither clearly free nor clearly bound, so they are given no number, Fermi level or mass.", "undoped_gap_eV": 3.137, "conduction_edge": {"shift_eV": 0.267, "weight_kept_percent": 98, "on_the_dopant_percent": 0.6, "split_between": [{"shift_eV": 0.145, "weight_percent": 66}, {"shift_eV": 0.474, "weight_percent": 23}, {"shift_eV": 0.627, "weight_percent": 9}]}, "valence_edge": {"note": "It isn't well defined, since the dopant spreads its weight over levels that lie well apart.", "split_between": [{"shift_eV": -0.229, "weight_percent": 47}, {"shift_eV": 0.869, "weight_percent": 50}]}, "impurity_bands_in_the_gap": [{"range_at_its_few_k_points_eV": [-0.3, 0.86], "on_the_dopant_percent": 10, "on_its_neighbours_percent": 59, "can_hold_electrons": 2}], "energies_looked_at_eV": [-1.2, 6.9], "notes": ["It may also have a state with a moment, as another method does. Their energies weren't compared.", "Its k-mesh is too coarse to give a wide band's mean level or filling, and may part one such band into several entries."]}, "r²SCAN, a meta-GGA": {"k_mesh": "6×6×6, shifted off Γ", "spin": "It was started with a moment, and the array's moments are all parallel. An edge's level is the two spins' mean.", "outcome": "The dopant mixes so strongly with the host's valence band that its holes are neither clearly free nor clearly bound, so they are given no number, Fermi level or mass.", "moment_bohr_magnetons": {"in_the_dopant's_sphere": 0.03, "in_its_neighbours'": 0.24}, "undoped_gap_eV": 2.605, "conduction_edge": {"shift_eV": 0.269, "weight_kept_percent": 98, "on_the_dopant_percent": 0.6, "split_in_the_minority_spin_between": [{"shift_eV": 0.15, "weight_percent": 65}, {"shift_eV": 0.493, "weight_percent": 24}, {"shift_eV": 0.64, "weight_percent": 9}], "minority_spin_over_majority_eV": 0.015}, "valence_edge": {"note": "It isn't well defined, since the dopant spreads its weight over levels that lie well apart.", "split_in_the_minority_spin_between": [{"shift_eV": -0.239, "weight_percent": 48}, {"shift_eV": 0.672, "weight_percent": 49}]}, "impurity_bands_in_the_gap": [{"spin": "minority", "mean_eV": 0.25, "range_eV": [-0.35, 0.67], "filled_percent": 6, "on_the_dopant_percent": 10, "on_its_neighbours_percent": 60, "can_hold_electrons": 1}], "energies_looked_at_eV": [-1.2, 6.4]}, "TASK, a meta-GGA made for band gaps": {"k_mesh": "6×6×6, shifted off Γ", "spin": "It was started with a moment, and the array's moments are all parallel. An edge's level is the two spins' mean.", "outcome": "The dopant mixes so strongly with the host's valence band that its holes are neither clearly free nor clearly bound, so they are given no number, Fermi level or mass.", "moment_bohr_magnetons": {"in_the_dopant's_sphere": 0.03, "in_its_neighbours'": 0.26}, "undoped_gap_eV": 2.955, "conduction_edge": {"shift_eV": 0.277, "weight_kept_percent": 98, "on_the_dopant_percent": 0.5, "split_in_the_minority_spin_between": [{"shift_eV": 0.175, "weight_percent": 73}, {"shift_eV": 0.56, "weight_percent": 17}, {"shift_eV": 0.731, "weight_percent": 7}], "minority_spin_over_majority_eV": 0.013}, "valence_edge": {"note": "It isn't well defined, since the dopant spreads its weight over levels that lie well apart.", "split_in_the_minority_spin_between": [{"shift_eV": -0.25, "weight_percent": 48}, {"shift_eV": 0.704, "weight_percent": 49}]}, "impurity_bands_in_the_gap": [{"spin": "minority", "mean_eV": 0.26, "range_eV": [-0.37, 0.7], "filled_percent": 6, "on_the_dopant_percent": 9, "on_its_neighbours_percent": 60, "can_hold_electrons": 1}], "energies_looked_at_eV": [-1.2, 6.7]}, "LAK, a meta-GGA made for gaps and bonding": {"k_mesh": "6×6×6, shifted off Γ", "spin": "It was started with a moment, and the array's moments are all parallel. An edge's level is the two spins' mean.", "outcome": "The dopant mixes so strongly with the host's valence band that its holes are neither clearly free nor clearly bound, so they are given no number, Fermi level or mass.", "moment_bohr_magnetons": {"in_the_dopant's_sphere": 0.03, "in_its_neighbours'": 0.22}, "undoped_gap_eV": 3.008, "conduction_edge": {"shift_eV": 0.261, "weight_kept_percent": 98, "on_the_dopant_percent": 0.6, "split_in_the_minority_spin_between": [{"shift_eV": 0.151, "weight_percent": 67}, {"shift_eV": 0.475, "weight_percent": 23}, {"shift_eV": 0.624, "weight_percent": 8}], "minority_spin_over_majority_eV": 0.009}, "valence_edge": {"note": "It isn't well defined, since the dopant spreads its weight over levels that lie well apart.", "split_in_the_minority_spin_between": [{"shift_eV": -0.241, "weight_percent": 48}, {"shift_eV": 0.682, "weight_percent": 49}]}, "impurity_bands_in_the_gap": [{"spin": "minority", "mean_eV": 0.26, "range_eV": [-0.32, 0.68], "filled_percent": 6, "on_the_dopant_percent": 10, "on_its_neighbours_percent": 60, "can_hold_electrons": 1}], "energies_looked_at_eV": [-1.2, 6.8]}}, "run_times": ["PBEsol relaxation of a doped cell in VASP, 12 runs (72 atoms): 221 to 450 s each on 8 vCPUs (AMD EPYC, Intel Xeon).", "r²SCAN relaxation of a doped cell in VASP, 3 runs (72 atoms): 560 to 1,092 s each on 32 vCPUs (AMD EPYC).", "r²SCAN relaxation of a doped cell in VASP, 2 runs (32 atoms): 435 to 466 s each on 8 vCPUs (AMD EPYC).", "r²SCAN bands of the doped cell in VASP, 2 runs (32 atoms): 265 to 567 s each on 16 vCPUs (AMD EPYC).", "r²SCAN relaxation of a doped cell in VASP, 2 runs (32 atoms): 192 to 1,104 s each on 16 vCPUs (AMD EPYC).", "r²SCAN stress of the doped cell in VASP, 2 runs (32 atoms): 663 to 781 s each on 16 vCPUs (AMD EPYC).", "r²SCAN stress of the undoped cell in VASP (32 atoms): 356 s on 8 vCPUs (AMD EPYC).", "r²SCAN bands of the undoped cell in VASP (32 atoms): 227 s on 16 vCPUs (AMD EPYC).", "r²SCAN bands of the undoped cell with carriers in a uniform background in VASP (32 atoms): 183 s on 16 vCPUs (AMD EPYC).", "TASK bands of the doped cell in VASP (32 atoms): 456 s on 16 vCPUs (AMD EPYC).", "TASK bands of the undoped cell in VASP (32 atoms): 204 s on 16 vCPUs (AMD EPYC).", "TASK bands of the undoped cell with carriers in a uniform background in VASP (32 atoms): 216 s on 16 vCPUs (AMD EPYC).", "LAK bands of the doped cell in VASP (32 atoms): 556 s on 16 vCPUs (AMD EPYC).", "LAK bands of the undoped cell in VASP (32 atoms): 274 s on 16 vCPUs (AMD EPYC).", "LAK bands of the undoped cell with carriers in a uniform background in VASP (32 atoms): 299 s on 16 vCPUs (AMD EPYC).", "HSE06 bands of the doped cell in VASP (32 atoms): 2,793 s on 32 vCPUs (AMD EPYC).", "HSE06 bands of the undoped cell in VASP (32 atoms): 822 s on 32 vCPUs (AMD EPYC).", "HSE06 bands of the undoped cell with carriers in a uniform background in VASP (32 atoms): 1,322 s on 32 vCPUs (AMD EPYC)."]}